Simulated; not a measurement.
{"formula": "BPSe4", "space_group": "I222", "property": "spin–orbit splittings at the band edges", "method": {"name": "r²SCAN with spin–orbit coupling", "program": "dft", "known_error": "In our tests on 11 semiconductors with no atom heavier than tellurium, r²SCAN's split-off energies were typically 5% under the measured ones (in Carrier and Wei, arXiv:cond-mat/0403409), while its gaps are usually too narrow, and its spin splittings have had only one test against measurement (Sakano et al., arXiv:1205.3005)."}, "notes": ["The bands, and so the gap, were made self-consistent with spin–orbit coupling, with no atom moved.", "Coordinates of k are in the reciprocal axes of the conventional cell.", "The remaining notes are on the crystal's structure and ground state.", "The gap in r²SCAN+rVV10 is typically 20 to 30% too narrow, by our tests."], "values": {"r²SCAN_gap_without_the_coupling_eV": 1.16, "r²SCAN_gap_with_the_coupling_eV": 1.17, "valence_top_at": "near k = (0, 0.67, 0)", "conduction_bottom_at": "zone-boundary point k = (0, 0, 1)", "valence_spin_splitting_meV": 0, "conduction_spin_splitting_meV": 0, "conduction_spin_splitting_coefficient_α_eV_Å": "under 0.05"}, "structure": {"cell": {"a": 5.628, "b": 6.115, "c": 8.732}, "sites": [["B", "2a", 0, 0, 0], ["P", "2b", 0.5, 0, 0], ["Se", "8k", 0.2314, 0.1993, 0.1213]], "relaxed_in": "r²SCAN+rVV10", "starting_structure": "a calculated one from the Alexandria database"}, "ground_state": {"method": "r²SCAN+rVV10", "program": "dft", "energy_above_hull_meV_per_atom": 65, "magnetic_order": "none"}, "notes_on_the_results": {"notes": ["Without the coupling, neither edge is a threefold level that lies clear of the other bands, so no split-off energy is given.", "Spins at the valence edge: the band's two branches lie within 1 meV of each other. The edge is a valley away from the k-points at which time reversal makes them meet, so it has no linear coefficient.", "Spins at the conduction edge: the band's two branches lie within 1 meV of each other. Near the zone-boundary point k = (0, 0, 1) they have no splitting that is linear in k, or one with a coefficient under 0.05 eV Å. The fit gives about 0.036, which is too small to be resolved here."]}, "run_times": {"this_property": ["r²SCAN single point, 2 runs (6 atoms): 8 s (4×4×4 k-mesh) and 11 s (288 k-points) on 4 vCPUs (AMD EPYC).", "r²SCAN single point with band energies, 2 runs (6 atoms, 4×4×4 k-mesh): 6 s (bands at 12 k-points) and 14 s (bands at 73 k-points) on 4 vCPUs (AMD EPYC).", "r²SCAN+SOC single point with band energies (6 atoms, 4×4×4 k-mesh, with a search for the band edges over many further k-points): 13 s on 16 vCPUs (AMD EPYC).", "Together these used 6.1 vCPU-minutes."]}}